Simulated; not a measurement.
{"series": "Core levels of the products of the adsorption of MeCHO on Ru(0001)", "what_changes": "how the surface is ended", "about": "These values are gathered from the members' own records, and the series may have further members that aren't given here. A pair of members is compared in the methods that have both. The methods disagree on it if two put it in opposite orders, each by more than any stated margin, and it's otherwise too close to tell if one is within that margin. Signs are counted likewise. A percentage is null where the mean size is within the margin. Agreement between methods doesn't show that they're right.", "quantities": [{"quantity": "O 1s binding energy from the Fermi level, in eV", "methods_and_checks": ["Plane-wave PAW DFT in VASP 6.6.1, as the difference of total energies with and without a core hole, corrected on a surface for the hole's periodic images. Each functional takes the same structure, which r²SCAN+rVV10 in our DFT code relaxed, mostly from a learned potential's proposal. Each element's binding energies are tied to one measured line, so the functionals' agreement on their size shows little, and it's their changes between members that test them. The runs have a frozen core, and on our test molecules r²SCAN's 2p shifts of Al, Si, P and S were on average 6 to 7% larger than all-electron PySCF's, by up to 0.6 eV, and some metals' were off by as large a share or more. A small shift whose initial- and final-state parts nearly cancel can be off by a larger one. A member with unlike atoms of an element gives the sort that its note names. Unless the quantity names an element, that atom can be of another element from one member to the next, as the one that binds comes first. Outside metals each face has its own zero, its vacuum level, so a change of binding energy between faces includes that of their potentials, and spectra wouldn't show it as it stands. Members can differ in their site and coverage, and their own records have the known errors."], "members": [{"member": "bare Ru(0001)", "note": "1s of O in C2H3O, bonded to C, and to Ru of the surface", "r²SCAN": 530.87, "RPBE": 530.89, "PBEsol": 531.02}, {"member": "Ru(0001), with a full layer of H in fcc hollows", "note": "1s of O in C2H5O, bonded to C, and to 3 Ru of the surface", "r²SCAN": 531.28, "RPBE": 531.34, "PBEsol": 531.56}], "agreement": {"margin": 0.1, "all methods": {"on_each_member's_sign": {"agree": 2, "disagree": 0}, "on_each_pair's_order": {"agree": 1, "disagree": 0}}, "RPBE against r²SCAN": {"on_each_member's_sign": {"agree": 2, "disagree": 0}, "on_each_pair's_order": {"agree": 1, "disagree": 0}, "mean_difference": 0.04, "mean_absolute_difference_as_percent_of_the_mean_size": 0.0, "mean_absolute_difference_in_changes_between_members_as_percent_of_their_mean_size": 9.8}, "PBEsol against r²SCAN": {"on_each_member's_sign": {"agree": 2, "disagree": 0}, "on_each_pair's_order": {"agree": 1, "disagree": 0}, "mean_difference": 0.215, "mean_absolute_difference_as_percent_of_the_mean_size": 0.0, "mean_absolute_difference_in_changes_between_members_as_percent_of_their_mean_size": 31.7}}}, {"quantity": "shift from free MeCHO's O bonded to C, in eV", "methods_and_checks": ["Plane-wave PAW DFT in VASP 6.6.1, as the difference of total energies with and without a core hole, corrected on a surface for the hole's periodic images. Each functional takes the same structure, which r²SCAN+rVV10 in our DFT code relaxed, mostly from a learned potential's proposal. Each element's binding energies are tied to one measured line, so the functionals' agreement on their size shows little, and it's their changes between members that test them. The runs have a frozen core, and on our test molecules r²SCAN's 2p shifts of Al, Si, P and S were on average 6 to 7% larger than all-electron PySCF's, by up to 0.6 eV, and some metals' were off by as large a share or more. A small shift whose initial- and final-state parts nearly cancel can be off by a larger one. A member with unlike atoms of an element gives the sort that its note names. Unless the quantity names an element, that atom can be of another element from one member to the next, as the one that binds comes first. Outside metals each face has its own zero, its vacuum level, so a change of binding energy between faces includes that of their potentials, and spectra wouldn't show it as it stands. Members can differ in their site and coverage, and their own records have the known errors."], "members": [{"member": "bare Ru(0001)", "note": "1s of O in C2H3O, bonded to C, and to Ru of the surface; counted from free MeCHO's O bonded to C", "r²SCAN": -2.53, "RPBE": -2.67, "PBEsol": -2.37}, {"member": "Ru(0001), with a full layer of H in fcc hollows", "note": "1s of O in C2H5O, bonded to C, and to 3 Ru of the surface; counted from free MeCHO's O bonded to C", "r²SCAN": -2.17, "RPBE": -2.25, "PBEsol": -1.97}], "agreement": {"margin": 0.1, "all methods": {"on_each_member's_sign": {"agree": 2, "disagree": 0}, "on_each_pair's_order": {"agree": 1, "disagree": 0}}, "RPBE against r²SCAN": {"on_each_member's_sign": {"agree": 2, "disagree": 0}, "on_each_pair's_order": {"agree": 1, "disagree": 0}, "mean_difference": -0.11, "mean_absolute_difference_as_percent_of_the_mean_size": 4.7, "mean_absolute_difference_in_changes_between_members_as_percent_of_their_mean_size": 16.7}, "PBEsol against r²SCAN": {"on_each_member's_sign": {"agree": 2, "disagree": 0}, "on_each_pair's_order": {"agree": 1, "disagree": 0}, "mean_difference": 0.18, "mean_absolute_difference_as_percent_of_the_mean_size": 7.7, "mean_absolute_difference_in_changes_between_members_as_percent_of_their_mean_size": 11.1}}}, {"quantity": "C 1s binding energy from the Fermi level, in eV", "methods_and_checks": ["Plane-wave PAW DFT in VASP 6.6.1, as the difference of total energies with and without a core hole, corrected on a surface for the hole's periodic images. Each functional takes the same structure, which r²SCAN+rVV10 in our DFT code relaxed, mostly from a learned potential's proposal. Each element's binding energies are tied to one measured line, so the functionals' agreement on their size shows little, and it's their changes between members that test them. The runs have a frozen core, and on our test molecules r²SCAN's 2p shifts of Al, Si, P and S were on average 6 to 7% larger than all-electron PySCF's, by up to 0.6 eV, and some metals' were off by as large a share or more. A small shift whose initial- and final-state parts nearly cancel can be off by a larger one. A member with unlike atoms of an element gives the sort that its note names. Unless the quantity names an element, that atom can be of another element from one member to the next, as the one that binds comes first. Outside metals each face has its own zero, its vacuum level, so a change of binding energy between faces includes that of their potentials, and spectra wouldn't show it as it stands. Members can differ in their site and coverage, and their own records have the known errors."], "members": [{"member": "bare Ru(0001)", "note": "1s of C in C2H3O, bonded to O and C, and to Ru of the surface", "r²SCAN": 285.2, "RPBE": 285.14, "PBEsol": 285.33}, {"member": "Ru(0001), with a full layer of H in fcc hollows", "note": "1s of C in C2H5O, bonded to 2 H, O and C", "r²SCAN": 286.06, "RPBE": 286.04, "PBEsol": 286.04}], "agreement": {"margin": 0.1, "all methods": {"on_each_member's_sign": {"agree": 2, "disagree": 0}, "on_each_pair's_order": {"agree": 1, "disagree": 0}}, "RPBE against r²SCAN": {"on_each_member's_sign": {"agree": 2, "disagree": 0}, "on_each_pair's_order": {"agree": 1, "disagree": 0}, "mean_difference": -0.04, "mean_absolute_difference_as_percent_of_the_mean_size": 0.0, "mean_absolute_difference_in_changes_between_members_as_percent_of_their_mean_size": 4.7}, "PBEsol against r²SCAN": {"on_each_member's_sign": {"agree": 2, "disagree": 0}, "on_each_pair's_order": {"agree": 1, "disagree": 0}, "mean_difference": 0.055, "mean_absolute_difference_as_percent_of_the_mean_size": 0.0, "mean_absolute_difference_in_changes_between_members_as_percent_of_their_mean_size": 17.4}}}, {"quantity": "shift from free MeCHO's C bonded to H, O and C, in eV", "methods_and_checks": ["Plane-wave PAW DFT in VASP 6.6.1, as the difference of total energies with and without a core hole, corrected on a surface for the hole's periodic images. Each functional takes the same structure, which r²SCAN+rVV10 in our DFT code relaxed, mostly from a learned potential's proposal. Each element's binding energies are tied to one measured line, so the functionals' agreement on their size shows little, and it's their changes between members that test them. The runs have a frozen core, and on our test molecules r²SCAN's 2p shifts of Al, Si, P and S were on average 6 to 7% larger than all-electron PySCF's, by up to 0.6 eV, and some metals' were off by as large a share or more. A small shift whose initial- and final-state parts nearly cancel can be off by a larger one. A member with unlike atoms of an element gives the sort that its note names. Unless the quantity names an element, that atom can be of another element from one member to the next, as the one that binds comes first. Outside metals each face has its own zero, its vacuum level, so a change of binding energy between faces includes that of their potentials, and spectra wouldn't show it as it stands. Members can differ in their site and coverage, and their own records have the known errors."], "members": [{"member": "bare Ru(0001)", "note": "1s of C in C2H3O, bonded to O and C, and to Ru of the surface; counted from free MeCHO's C bonded to H, O and C", "r²SCAN": -3.82, "RPBE": -3.87, "PBEsol": -3.52}, {"member": "Ru(0001), with a full layer of H in fcc hollows", "note": "1s of C in C2H5O, bonded to 2 H, O and C; counted from free MeCHO's C bonded to H, O and C", "r²SCAN": -3.0, "RPBE": -2.99, "PBEsol": -2.96}], "agreement": {"margin": 0.1, "all methods": {"on_each_member's_sign": {"agree": 2, "disagree": 0}, "on_each_pair's_order": {"agree": 1, "disagree": 0}}, "RPBE against r²SCAN": {"on_each_member's_sign": {"agree": 2, "disagree": 0}, "on_each_pair's_order": {"agree": 1, "disagree": 0}, "mean_difference": -0.02, "mean_absolute_difference_as_percent_of_the_mean_size": 0.9, "mean_absolute_difference_in_changes_between_members_as_percent_of_their_mean_size": 7.3}, "PBEsol against r²SCAN": {"on_each_member's_sign": {"agree": 2, "disagree": 0}, "on_each_pair's_order": {"agree": 1, "disagree": 0}, "mean_difference": 0.17, "mean_absolute_difference_as_percent_of_the_mean_size": 5.0, "mean_absolute_difference_in_changes_between_members_as_percent_of_their_mean_size": 31.7}}}, {"quantity": "shift from free MeCHO's C bonded to 3 H and C, in eV", "methods_and_checks": ["Plane-wave PAW DFT in VASP 6.6.1, as the difference of total energies with and without a core hole, corrected on a surface for the hole's periodic images. Each functional takes the same structure, which r²SCAN+rVV10 in our DFT code relaxed, mostly from a learned potential's proposal. Each element's binding energies are tied to one measured line, so the functionals' agreement on their size shows little, and it's their changes between members that test them. The runs have a frozen core, and on our test molecules r²SCAN's 2p shifts of Al, Si, P and S were on average 6 to 7% larger than all-electron PySCF's, by up to 0.6 eV, and some metals' were off by as large a share or more. A small shift whose initial- and final-state parts nearly cancel can be off by a larger one. A member with unlike atoms of an element gives the sort that its note names. Unless the quantity names an element, that atom can be of another element from one member to the next, as the one that binds comes first. Outside metals each face has its own zero, its vacuum level, so a change of binding energy between faces includes that of their potentials, and spectra wouldn't show it as it stands. Members can differ in their site and coverage, and their own records have the known errors."], "members": [{"member": "bare Ru(0001)", "note": "1s of C in C2H3O, bonded to 3 H and C; counted from free MeCHO's C bonded to 3 H and C", "r²SCAN": -2.02, "RPBE": -2.1, "PBEsol": -1.95}, {"member": "Ru(0001), with a full layer of H in fcc hollows", "note": "1s of C in C2H5O, bonded to 3 H and C; counted from free MeCHO's C bonded to 3 H and C; its own record has a doubt. With a hole in every cell the work function is under 2 eV, so the species probably draws too many electrons.", "r²SCAN": -1.6, "RPBE": -1.62, "PBEsol": -1.59}], "agreement": {"margin": 0.1, "all methods": {"on_each_member's_sign": {"agree": 2, "disagree": 0}, "on_each_pair's_order": {"agree": 1, "disagree": 0}}, "RPBE against r²SCAN": {"on_each_member's_sign": {"agree": 2, "disagree": 0}, "on_each_pair's_order": {"agree": 1, "disagree": 0}, "mean_difference": -0.05, "mean_absolute_difference_as_percent_of_the_mean_size": 2.8, "mean_absolute_difference_in_changes_between_members_as_percent_of_their_mean_size": 14.3}, "PBEsol against r²SCAN": {"on_each_member's_sign": {"agree": 2, "disagree": 0}, "on_each_pair's_order": {"agree": 1, "disagree": 0}, "mean_difference": 0.04, "mean_absolute_difference_as_percent_of_the_mean_size": 2.2, "mean_absolute_difference_in_changes_between_members_as_percent_of_their_mean_size": 14.3}}}, {"quantity": "shift from the substrate's own line, of a surface atom that the species has changed, in eV", "methods_and_checks": ["Plane-wave PAW DFT in VASP 6.6.1, as the difference of total energies with and without a core hole, corrected on a surface for the hole's periodic images. Each functional takes the same structure, which r²SCAN+rVV10 in our DFT code relaxed, mostly from a learned potential's proposal. Each element's binding energies are tied to one measured line, so the functionals' agreement on their size shows little, and it's their changes between members that test them. The runs have a frozen core, and on our test molecules r²SCAN's 2p shifts of Al, Si, P and S were on average 6 to 7% larger than all-electron PySCF's, by up to 0.6 eV, and some metals' were off by as large a share or more. A small shift whose initial- and final-state parts nearly cancel can be off by a larger one. A member with unlike atoms of an element gives the sort that its note names. Unless the quantity names an element, that atom can be of another element from one member to the next, as the one that binds comes first. Outside metals each face has its own zero, its vacuum level, so a change of binding energy between faces includes that of their potentials, and spectra wouldn't show it as it stands. Members can differ in their site and coverage, and their own records have the known errors."], "members": [{"member": "bare Ru(0001)", "note": "3d5/2 of surface Ru bonded to H and 9 Ru, and to C of the species", "r²SCAN": -0.2, "RPBE": -0.19, "PBEsol": -0.21}, {"member": "Ru(0001), with a full layer of H in fcc hollows", "note": "3d5/2 of surface Ru bonded to 2 H and 9 Ru, and to O of the species", "r²SCAN": -0.02, "RPBE": -0.02, "PBEsol": -0.02}], "agreement": {"margin": 0.1, "all methods": {"on_each_member's_sign": {"agree": 1, "disagree": 0, "too_close_to_tell": 1}, "on_each_pair's_order": {"agree": 1, "disagree": 0}}, "RPBE against r²SCAN": {"on_each_member's_sign": {"agree": 1, "disagree": 0, "too_close_to_tell": 1}, "on_each_pair's_order": {"agree": 1, "disagree": 0}, "mean_difference": 0.005, "mean_absolute_difference_as_percent_of_the_mean_size": 4.5, "mean_absolute_difference_in_changes_between_members_as_percent_of_their_mean_size": 5.6}, "PBEsol against r²SCAN": {"on_each_member's_sign": {"agree": 1, "disagree": 0, "too_close_to_tell": 1}, "on_each_pair's_order": {"agree": 1, "disagree": 0}, "mean_difference": -0.005, "mean_absolute_difference_as_percent_of_the_mean_size": 4.5, "mean_absolute_difference_in_changes_between_members_as_percent_of_their_mean_size": 5.6}}}]}